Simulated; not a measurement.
{"formula": "CrTiMoO6", "space_group": "P4_2nm", "property": "refractive index and optical absorption", "method": {"name": "r²SCAN+U by independent particles, moved to HSE06's gap, without excitons, local fields, phonons or spin–orbit coupling", "program": "dft", "known_error": "We have no test on magnets, and in our tests on 54 other crystals with direct gaps over 1.2 eV, it missed the refractive index measured below the gap by 3% on average."}, "notes": ["Those differ slightly, which adds to the error of any difference between the runs, and can by itself fail a check.", "In a magnet one shift for all transitions is crude, and those within an ion's own shell, which colour many such crystals, are missing.", "The onsets share the error of HSE06's gap. In our tests on 44 magnetic insulators of 3d metals, HSE06 missed the measured gap, mostly an edge of absorption, by 0.7 eV on average, and was usually too wide.", "Coordinates of k are in the reciprocal axes of the conventional cell.", "The remaining notes are on the crystal's structure and ground state.", "The gap in r²SCAN+U may be too narrow, but a U on Mo or W can also open a gap in a crystal that is really a metal.", "r²SCAN+U can choose the wrong magnetic order, or give one to a crystal that really has none."], "caution": "Some of these results are doubtful; see the notes after them.", "values": {"refractive_index_at_long_wavelengths": 2.7, "electronic_permittivity": 7.27, "refractive_index_at_589_nm": 3.23, "refractive_index_at_589_nm_by_polarisation": {"across c": 3.26, "along c": 3.16}, "birefringence_at_long_wavelengths": 0.069, "birefringence_at_589_nm": 0.103, "abbe_number": null, "onset_of_direct_absorption_at_1_per_μm_eV": 1.67, "onset_above_band_gap_eV": 0.12, "onset_of_direct_absorption_at_10_per_μm_eV": 2.16, "direct_absorption_at_589_nm_per_μm": 7.2, "efficiency_of_an_ideal_solar_cell_0.5_μm_thick_by_direct_absorption_percent": 27.2}, "structure": {"cell": {"a": 4.568, "c": 9.087}, "sites": [["Cr", "2a", 0, 0, 0], ["Ti", "2a", 0, 0, 0.3379], ["Mo", "2a", 0, 0, 0.667], ["O", "4c", 0.1961, 0.1961, 0.4954], ["O", "4c", 0.1963, 0.1963, 0.8331], ["O", "4c", 0.2014, 0.2014, 0.1662]], "relaxed_in": "r²SCAN+U (U = 1 eV on Cr, 1.4 eV on Ti and 2.7 eV on Mo)", "starting_structure": "a calculated one from the Alexandria database"}, "ground_state": {"method": "r²SCAN+U", "program": "dft", "energy_above_hull_meV_per_atom": 10, "magnetic_order": "ferromagnetic"}, "notes_on_the_results": {"notes": ["Every transition is moved up by 0.35 eV, which makes the least direct gap 1.59 eV, as in HSE06. The band gap in HSE06 is 1.55 eV, and without phonons nothing is absorbed between the two.", "The transition across r²SCAN+U's least direct gap, at a point near k = (0.29, 0.29, 0), is weak: its Kane energy 2|p|²/m is 0.11 eV, as a mean over polarisations (0.00 across c and 0.34 along c). The first transition at that point whose mean Kane energy is 1 eV or more lies 2.21 eV higher.", "Some polarisation reaches 1 per μm at 1.60 eV, and at 1.75 eV all of them do, a spread of 0.15 eV. By axis, it is first reached at 1.75 eV across c and 1.60 eV along c.", "Up to 9 eV, the mean ε₂, smoothed, has peaks of 5.3 at 2.5 eV and 7.6 at 4.3 eV.", "Light of 589 nm lies above the direct gap, so the index there is the real part of a complex one, which we haven't tested and which can change fast with the wavelength. The mean index doesn't rise from 656 nm to 486, where it is 3.14 and 2.73, so it has no Abbe number.", "Sunlight (AM1.5G) offers 27.3 mA/cm² above the band gap of 1.55 eV, of which a film 500 nm thick on a mirror, with no reflection at its front, absorbs 23.7. With only the radiative loss of a perfect absorber with that gap, a film's efficiency would be 27.2%.", "HSE06 can hold up moments and open a false gap in a compound of a 4d or 5d metal that is really a metal, as many ruthenates and molybdates are."]}, "run_times": {"this_property": ["HSE06 single point with band energies (18 atoms, 75 k-points, bands at 9 k-points, spin-polarised): 71 s on 16 vCPUs (AMD EPYC).", "PBEsol+U single point, 2 runs (18 atoms, 18 k-points, spin-polarised): 11 s each on 4 vCPUs (AMD EPYC).", "PBEsol+U search for the lowest filling of the orbitals (18 atoms, 18 k-points, spin-polarised, light settings): 39 s on 4 vCPUs (AMD EPYC).", "HSE06 single point with band energies (18 atoms, 75 k-points, bands at 9 k-points, spin-polarised): 4.8 min on 16 vCPUs (AMD EPYC).", "r²SCAN+U single point with independent-particle optics, 2 runs (18 atoms, 196 k-points, spin-polarised): 85 s (1 k-point for the optics, 53 empty bands) and 14 min (76 empty bands) on 4 vCPUs (AMD EPYC).", "Together these used 2.7 vCPU-hours."]}}